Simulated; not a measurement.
{"material": "Os(0001) on CuAlO₂(01−12) (delafossite structure)", "family": "metal films on oxides and halides", "design": {"metal": "Os(0001)", "substrate": "CuAlO2(01-12)"}, "interface": "Os(0001) on CuAlO₂(01−12) (delafossite structure)", "metal_structure": "hcp", "model": "A clean film on a clean face, at 0 K. It is strained to a common cell with at least six of its atoms to a layer, and never to a smaller one or a multiple of that, even where the two lattices match, so it usually meets the face at many different sites. The work of adhesion is the work to part them, or twice the metal's surface energy if that is less. The contact angle follows from it by the Young–Dupré equation.", "method": "r²SCAN+rVV10 with PAW at 450 eV, in the DFT code. The learned potential PET-MAD searched for the face's reconstruction and the film's placing, and DFT relaxed the lowest that it found, with the ceramic's lower half held and the film's outer layers rigid. There is no dipole correction. Each material's crystal and surface energy, and an insulator's band edges, were calculated once beforehand, and aren't among this design's timed runs.", "check_against_measurements": {"summary": "The work of adhesion was compared with published wetting, mostly read at second hand (Harding 1970, Ogino 1973, Li 1992, Gladkikh 2015, and others). Nearly all is of liquid drops, whose works were divided by 0.78, the median ratio of the liquids' measured tensions to the calculated surface energies. On 46 pairs, changes were 0.73 J/m² off, against 0.84 for predicting none, but changes of substrate alone were no better than predicting none, and Fe, Co and Ni on silica came out about 1 J/m² too low. So the least change is supported only for a change of metal. A single contact angle, fitted to all pairs, does better, at 0.60. Pairs that reacted in the laboratory were left out, though some are allowed here, such as Ti on MgO. The angle was not scored, and the height and the barrier are unchecked. Three pairs that were found later, on Y₂O₃ and BaTiO₃, were missed by 0.4 to 0.6 J/m², and leave those figures nearly as they are. Only 16 of the listed crystals were compared, so the rest are unchecked, as are films of Sb, Bi and compounds.", "properties": {"work of adhesion": {"bar": "missed, with an error in a change of 0.73 J/m² where at most 0.45 was allowed, and 73% of signs right where 80% were needed", "least_change_taken_as_resolved": "0.8 J/m²"}}, "failed": {"a work of adhesion's change between two substrates": "an error in a change of 0.68 J/m², against a bar of 0.45 and 0.60 for predicting no change"}}, "work_of_adhesion_J_per_m2": 1.56, "work_to_part_J_per_m2": 1.56, "work_to_part_before_sides_relax_J_per_m2": 2.4, "work_to_part_by_PET_MAD_J_per_m2": 1.04, "given_back_as_sides_relax_J_per_m2": {"film": 0.07, "ceramic": 0.77}, "contact_angle_degrees": 125, "metal_surface_energy_J_per_m2": 3.64, "ceramic_surface_energy_mean_of_both_faces_J_per_m2": 1.3, "first_layer_above_highest_ceramic_atom_angstrom": 2.03, "first_layer_to_nearest_ceramic_atom": {"Os–O": {"least_angstrom": 2.2, "mean_angstrom": 2.82, "film_atoms": 15, "film_atoms_near_the_least": 6, "near_means_within_angstrom": 0.35}, "Os–Al": {"least_angstrom": 2.78, "mean_angstrom": 3.3, "film_atoms": 15, "film_atoms_near_the_least": 7, "near_means_within_angstrom": 0.35}, "Os–Cu": {"least_angstrom": 2.45, "mean_angstrom": 2.91, "film_atoms": 15, "film_atoms_near_the_least": 9, "near_means_within_angstrom": 0.35}}, "in_the_top_angstrom_of_a_cell_of_the_bare_face": "2 O, 1 Cu and 1 Al", "area_angstrom2": 99.9, "film_principal_strains": [0.0424, -0.0103], "angle_as_laid_between_film_shortest_in_plane_bond_and_face_shortest_repeat_degrees": 16.5, "k_mesh": [3, 2, 1], "electron_barrier_with_HSE06_edges_eV": 1.98, "ceramic_HSE06_gap_on_its_mesh_eV": 3.52, "barrier_range_over_the_middle_atoms_eV": 0.38, "barrier_definition": "The bulk's HSE06 conduction edge, lined up on the electrostatic potential at the slab's middle atoms, less the slab's r²SCAN+rVV10 Fermi level. The range is the span of those atoms' line-ups. That span is between single sites of a thin, relaxed slab, and isn't the mean's error. In 173 test designs the innermost atoms alone moved the mean by at most about 0.25 eV.", "bulk_HSE06_and_r2SCAN_edges_seconds_on_16_CPUs": 15, "crystals": ["CuAlO₂ is indexed in R-3m, with a = 2.836 Å, c = 16.919 Å, as DFT relaxed it. It started from the Materials Project's entry mp-3748, which PET-MAD relaxed first."], "structure_relaxed_by_PET_MAD": {"cell_angstrom": [[5.671, 5.872, 0.0], [-11.342, 5.872, 0.0], [0.0, 0.0, 27.763]], "elements": ["O", "O", "O", "O", "O", "O", "Al", "Al", "Al", "Al", "Al", "Al", "Cu", "Cu", "Cu", "Cu", "Cu", "Cu", "O", "O", "O", "O", "O", "O", "O", "O", "O", "O", "O", "O", "Al", "Al", "Al", "Al", "Al", "Al", "Cu", "Cu", "Cu", "Cu", "Cu", "Cu", "O", "O", "O", "O", "O", "O", "O", "O", "O", "O", "O", "O", "Cu", "Cu", "Cu", "Cu", "Cu", "Cu", "Al", "Al", "Al", "Al", "Al", "Al", "O", "O", "O", "O", "O", "O", "O", "O", "O", "O", "O", "O", "Al", "Al", "Al", "Al", "Al", "Al", "Cu", "Cu", "Cu", "Cu", "Cu", "Cu", "O", "O", "O", "O", "O", "O", "Os", "Os", "Os", "Os", "Os", "Os", "Os", "Os", "Os", "Os", "Os", "Os", "Os", "Os", "Os", "Os", "Os", "Os", "Os", "Os", "Os", "Os", "Os", "Os", "Os", "Os", "Os", "Os", "Os", "Os", "Os", "Os", "Os", "Os", "Os", "Os", "Os", "Os", "Os", "Os", "Os", "Os", "Os", "Os", "Os", "Os", "Os", "Os", "Os", "Os", "Os", "Os", "Os", "Os", "Os", "Os", "Os", "Os", "Os", "Os"], "positions_angstrom": [[2.835, 3.139, 5.5], [-5.672, 9.011, 5.5], [-2.836, 9.011, 5.5], [-0.001, 3.139, 5.5], [-5.672, 3.139, 5.5], [-2.836, 3.139, 5.5], [-7.089, 9.975, 6.074], [-4.254, 9.975, 6.074], [-7.089, 4.103, 6.074], [1.417, 4.103, 6.074], [-4.254, 4.103, 6.074], [-1.418, 4.103, 6.074], [-8.507, 7.232, 6.016], [-5.671, 7.232, 6.016], [-2.836, 7.232, 6.016], [-0.0, 1.36, 6.016], [-0.0, 7.232, 6.016], [2.835, 7.232, 6.016], [2.835, 5.404, 6.424], [-5.671, 11.276, 6.424], [-8.507, 5.404, 6.424], [-0.0, 5.404, 6.424], [-5.671, 5.404, 6.424], [-2.836, 5.404, 6.424], [-7.089, 9.716, 7.895], [-4.254, 9.716, 7.895], [-7.089, 3.844, 7.895], [1.418, 3.844, 7.895], [-4.254, 3.844, 7.895], [-1.418, 3.844, 7.895], [2.835, 5.018, 8.34], [-5.671, 10.89, 8.34], [-8.507, 5.018, 8.34], [-0.0, 5.018, 8.34], [-5.671, 5.018, 8.34], [-2.836, 5.018, 8.34], [-7.089, 7.926, 8.383], [-4.253, 7.926, 8.383], [-1.418, 7.926, 8.383], [1.418, 2.053, 8.383], [1.418, 7.926, 8.383], [-1.418, 2.053, 8.383], [-7.089, 6.143, 8.871], [-4.253, 6.143, 8.871], [-1.418, 6.143, 8.871], [-9.924, 6.143, 8.871], [1.418, 6.143, 8.871], [4.253, 6.143, 8.871], [2.831, 4.556, 10.223], [-5.669, 10.416, 10.208], [-8.5, 4.533, 10.212], [-0.002, 4.559, 10.235], [-5.67, 4.539, 10.226], [-2.84, 4.55, 10.236], [-8.522, 8.639, 10.677], [-5.662, 8.625, 10.657], [-2.845, 8.616, 10.69], [0.016, 2.772, 10.724], [-0.006, 8.624, 10.707], [-2.824, 2.765, 10.712], [4.258, 5.684, 10.718], [-9.916, 5.667, 10.709], [-7.087, 5.675, 10.716], [1.417, 5.698, 10.751], [-4.265, 5.674, 10.746], [-1.423, 5.685, 10.758], [-8.508, 6.857, 11.181], [-5.676, 6.861, 11.217], [-2.856, 6.848, 11.261], [0.027, 0.981, 11.207], [-0.012, 6.863, 11.289], [2.846, 6.865, 11.24], [4.285, 5.289, 12.555], [-9.888, 5.244, 12.58], [-7.101, 5.306, 12.587], [1.426, 5.266, 12.629], [-4.301, 5.288, 12.66], [-1.433, 5.246, 12.644], [-8.472, 6.5, 13.013], [-5.74, 6.526, 13.074], [-2.899, 6.455, 13.102], [0.061, 0.542, 13.04], [-0.016, 6.48, 13.15], [2.885, 6.454, 13.095], [-7.287, 9.733, 13.799], [-4.29, 9.453, 13.457], [-1.382, 9.635, 13.8], [1.459, 3.473, 13.247], [-4.265, 3.612, 13.636], [-1.32, 3.478, 13.255], [-7.148, 7.651, 13.568], [-4.362, 7.571, 13.64], [-1.52, 7.505, 13.671], [1.468, 1.602, 13.592], [1.511, 7.558, 13.61], [-1.279, 1.633, 13.644], [-0.798, 1.376, 15.815], [1.151, 3.339, 15.867], [-1.474, 4.1, 15.852], [-4.085, 4.931, 15.858], [-6.764, 5.598, 15.854], [-9.461, 6.482, 15.82], [3.047, 5.247, 15.844], [0.449, 5.952, 15.913], [-2.099, 6.883, 15.821], [-4.775, 7.571, 15.811], [-7.427, 8.254, 15.773], [-3.436, 2.083, 15.849], [-0.286, 8.821, 15.921], [-2.992, 9.614, 15.876], [-5.613, 10.376, 15.814], [0.804, 1.737, 17.921], [2.746, 3.654, 17.915], [0.07, 4.453, 17.958], [-2.562, 5.293, 17.928], [-5.221, 6.06, 17.932], [-7.879, 6.812, 17.927], [4.608, 5.653, 17.91], [1.976, 6.424, 17.97], [-0.664, 7.208, 17.97], [-3.313, 7.986, 17.924], [-5.965, 8.764, 17.887], [-1.839, 2.516, 17.917], [-4.438, 3.322, 17.952], [-7.105, 4.086, 17.964], [-4.099, 10.765, 17.926], [-0.69, 1.341, 20.107], [1.2, 3.299, 20.107], [-1.447, 4.082, 20.107], [-4.093, 4.865, 20.107], [-6.74, 5.648, 20.107], [-9.386, 6.431, 20.107], [3.09, 5.256, 20.107], [0.444, 6.039, 20.107], [-2.203, 6.822, 20.107], [-4.849, 7.605, 20.107], [-7.496, 8.388, 20.107], [-3.337, 2.124, 20.107], [-0.312, 8.78, 20.107], [-2.959, 9.562, 20.107], [-5.606, 10.346, 20.107], [0.822, 1.733, 22.263], [2.712, 3.69, 22.263], [0.066, 4.473, 22.263], [-2.581, 5.256, 22.263], [-5.227, 6.039, 22.263], [-7.874, 6.822, 22.263], [4.602, 5.648, 22.263], [1.956, 6.431, 22.263], [-0.69, 7.214, 22.263], [-3.337, 7.997, 22.263], [-5.984, 8.78, 22.263], [-1.825, 2.516, 22.263], [-4.471, 3.299, 22.263], [-7.118, 4.082, 22.263], [-4.093, 10.737, 22.263]]}, "structure_relaxed_by_DFT": {"cell_angstrom": [[5.671, 5.872, 0.0], [-11.342, 5.872, 0.0], [0.0, 0.0, 27.763]], "elements": ["O", "O", "O", "O", "O", "O", "Al", "Al", "Al", "Al", "Al", "Al", "Cu", "Cu", "Cu", "Cu", "Cu", "Cu", "O", "O", "O", "O", "O", "O", "O", "O", "O", "O", "O", "O", "Al", "Al", "Al", "Al", "Al", "Al", "Cu", "Cu", "Cu", "Cu", "Cu", "Cu", "O", "O", "O", "O", "O", "O", "O", "O", "O", "O", "O", "O", "Cu", "Cu", "Cu", "Cu", "Cu", "Cu", "Al", "Al", "Al", "Al", "Al", "Al", "O", "O", "O", "O", "O", "O", "O", "O", "O", "O", "O", "O", "Al", "Al", "Al", "Al", "Al", "Al", "Cu", "Cu", "Cu", "Cu", "Cu", "Cu", "O", "O", "O", "O", "O", "O", "Os", "Os", "Os", "Os", "Os", "Os", "Os", "Os", "Os", "Os", "Os", "Os", "Os", "Os", "Os", "Os", "Os", "Os", "Os", "Os", "Os", "Os", "Os", "Os", "Os", "Os", "Os", "Os", "Os", "Os", "Os", "Os", "Os", "Os", "Os", "Os", "Os", "Os", "Os", "Os", "Os", "Os", "Os", "Os", "Os", "Os", "Os", "Os", "Os", "Os", "Os", "Os", "Os", "Os", "Os", "Os", "Os", "Os", "Os", "Os"], "positions_angstrom": [[2.835, 3.139, 5.5], [-5.672, 9.011, 5.5], [-2.836, 9.011, 5.5], [-0.001, 3.139, 5.5], [-5.672, 3.139, 5.5], [-2.836, 3.139, 5.5], [-7.089, 9.975, 6.074], [-4.254, 9.975, 6.074], [-7.089, 4.103, 6.074], [1.417, 4.103, 6.074], [-4.254, 4.103, 6.074], [-1.418, 4.103, 6.074], [-8.507, 7.232, 6.016], [-5.671, 7.232, 6.016], [-2.836, 7.232, 6.016], [-0.0, 1.36, 6.016], [-0.0, 7.232, 6.016], [2.835, 7.232, 6.016], [2.835, 5.404, 6.424], [-5.671, 11.276, 6.424], [-8.507, 5.404, 6.424], [-0.0, 5.404, 6.424], [-5.671, 5.404, 6.424], [-2.836, 5.404, 6.424], [-7.089, 9.716, 7.895], [-4.254, 9.716, 7.895], [-7.089, 3.844, 7.895], [1.418, 3.844, 7.895], [-4.254, 3.844, 7.895], [-1.418, 3.844, 7.895], [2.835, 5.018, 8.34], [-5.671, 10.89, 8.34], [-8.507, 5.018, 8.34], [-0.0, 5.018, 8.34], [-5.671, 5.018, 8.34], [-2.836, 5.018, 8.34], [-7.089, 7.926, 8.383], [-4.253, 7.926, 8.383], [-1.418, 7.926, 8.383], [1.418, 2.053, 8.383], [1.418, 7.926, 8.383], [-1.418, 2.053, 8.383], [-7.089, 6.143, 8.871], [-4.253, 6.143, 8.871], [-1.418, 6.143, 8.871], [-9.924, 6.143, 8.871], [1.418, 6.143, 8.871], [4.253, 6.143, 8.871], [2.828, 4.552, 10.209], [-5.669, 10.414, 10.195], [-8.502, 4.53, 10.198], [-0.003, 4.554, 10.221], [-5.672, 4.53, 10.208], [-2.839, 4.538, 10.218], [-8.524, 8.637, 10.657], [-5.659, 8.626, 10.642], [-2.849, 8.613, 10.674], [0.013, 2.77, 10.714], [-0.009, 8.616, 10.702], [-2.827, 2.755, 10.717], [4.255, 5.684, 10.713], [-9.916, 5.665, 10.702], [-7.088, 5.673, 10.702], [1.414, 5.696, 10.752], [-4.266, 5.667, 10.729], [-1.425, 5.68, 10.749], [-8.51, 6.864, 11.163], [-5.678, 6.865, 11.188], [-2.858, 6.845, 11.233], [0.026, 0.984, 11.197], [-0.017, 6.857, 11.285], [2.845, 6.856, 11.245], [4.295, 5.264, 12.522], [-9.882, 5.243, 12.548], [-7.101, 5.306, 12.544], [1.414, 5.231, 12.597], [-4.309, 5.27, 12.602], [-1.451, 5.22, 12.606], [-8.469, 6.483, 12.982], [-5.741, 6.508, 13.025], [-2.912, 6.428, 13.06], [0.056, 0.512, 13.012], [-0.025, 6.439, 13.146], [2.881, 6.394, 13.109], [-7.295, 9.69, 13.752], [-4.3, 9.443, 13.471], [-1.381, 9.62, 13.764], [1.443, 3.429, 13.201], [-4.29, 3.588, 13.59], [-1.356, 3.443, 13.195], [-7.15, 7.64, 13.549], [-4.365, 7.539, 13.607], [-1.538, 7.474, 13.644], [1.467, 1.579, 13.599], [1.521, 7.533, 13.604], [-1.273, 1.608, 13.627], [-0.779, 1.35, 15.778], [1.171, 3.31, 15.814], [-1.456, 4.077, 15.792], [-4.08, 4.89, 15.791], [-6.755, 5.561, 15.793], [-9.456, 6.449, 15.773], [3.083, 5.214, 15.773], [0.474, 5.926, 15.838], [-2.103, 6.85, 15.775], [-4.773, 7.563, 15.77], [-7.433, 8.267, 15.745], [-3.425, 2.086, 15.794], [-0.304, 8.802, 15.867], [-2.981, 9.587, 15.828], [-5.596, 10.347, 15.759], [0.83, 1.71, 17.869], [2.747, 3.66, 17.859], [0.076, 4.445, 17.876], [-2.555, 5.257, 17.858], [-5.208, 6.031, 17.866], [-7.86, 6.789, 17.875], [4.618, 5.63, 17.858], [1.986, 6.399, 17.901], [-0.646, 7.18, 17.898], [-3.307, 7.975, 17.865], [-5.963, 8.761, 17.841], [-1.821, 2.495, 17.859], [-4.437, 3.31, 17.875], [-7.103, 4.077, 17.888], [-4.092, 10.737, 17.862], [-0.686, 1.326, 19.991], [1.204, 3.284, 19.991], [-1.443, 4.067, 19.991], [-4.089, 4.85, 19.991], [-6.736, 5.633, 19.991], [-9.382, 6.416, 19.991], [3.094, 5.241, 19.991], [0.448, 6.024, 19.991], [-2.199, 6.807, 19.991], [-4.845, 7.59, 19.991], [-7.492, 8.373, 19.991], [-3.333, 2.109, 19.991], [-0.308, 8.765, 19.991], [-2.955, 9.548, 19.991], [-5.601, 10.331, 19.991], [0.826, 1.718, 22.146], [2.716, 3.675, 22.146], [0.07, 4.458, 22.146], [-2.577, 5.241, 22.146], [-5.223, 6.024, 22.146], [-7.87, 6.807, 22.146], [4.607, 5.633, 22.146], [1.96, 6.416, 22.146], [-0.686, 7.199, 22.146], [-3.333, 7.982, 22.146], [-5.979, 8.765, 22.146], [-1.821, 2.501, 22.146], [-4.467, 3.284, 22.146], [-7.114, 4.067, 22.146], [-4.089, 10.722, 22.146]]}, "run_times": ["search of a film's placings with PET-MAD (156 atoms): 114 s on 16 vCPUs (AMD EPYC).", "r²SCAN+rVV10 relaxation of a slab, 5 runs (60 to 156 atoms): 55 to 1,474 s each on 16 vCPUs (AMD EPYC, Intel Xeon).", "r²SCAN+rVV10 levels of a slab (156 atoms): 124 s on 16 vCPUs (AMD EPYC)."]}